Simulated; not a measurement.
{"material": "amorphous Sb₂₀Ge₁₄Se₅₀S₁₆", "nominal_atomic_percent": {"Ge": 14.0, "S": 16.0, "Sb": 20.0, "Se": 50.0}, "how_its_cells_were_made": "A learned potential (a NEP) cooled 6 melts of about 100 atoms (starting temperature 1200 K) at 0.7 K/ps, under 0.3 GPa, and another, PET-MAD, annealed them. VASP, in r²SCAN+rVV10 without spin, then relaxed each glass's atoms and volume at 0 K. The melts were cooled under a load, which was chosen to bring six trial glasses near their measured densities. So fast a quench leaves more disorder than a real glass has, and the composition may really crystallise or unmix.", "cell": "Number 1 of 6. One cell's values scatter about the glass's.", "atoms_in_the_cell": {"Ge": 14, "S": 16, "Sb": 20, "Se": 50}, "structure": {"method": "A learned potential's quench, last relaxed in r²SCAN+rVV10 by our DFT code.", "cubic_cell_side_angstrom": 14.305, "positions_angstrom": {"Ge": [[1.0, 13.93, 2.66], [10.33, 13.51, 0.16], [6.69, 13.55, 6.1], [11.7, 9.89, 7.85], [8.64, 8.89, 10.13], [12.19, 12.25, 2.8], [12.2, 2.18, 5.71], [10.93, 3.32, 8.76], [13.65, 5.05, 4.12], [7.44, 4.99, 3.58], [5.81, 4.31, 0.42], [13.65, 8.3, 13.61], [3.58, 1.92, 9.01], [6.16, 6.33, 6.1]], "S": [[12.57, 8.58, 6.3], [10.83, 10.78, 3.74], [3.78, 4.8, 14.0], [2.98, 6.2, 6.34], [6.59, 8.67, 13.23], [10.85, 3.8, 6.58], [4.99, 11.55, 3.76], [4.17, 1.5, 6.85], [8.22, 6.41, 5.13], [13.94, 5.36, 6.3], [9.48, 11.49, 0.29], [8.87, 3.36, 3.14], [5.36, 2.58, 1.77], [12.11, 7.88, 12.05], [10.98, 14.03, 2.23], [2.57, 0.76, 3.66]], "Sb": [[6.99, 1.18, 13.04], [5.97, 9.76, 0.93], [10.0, 8.13, 13.32], [1.71, 3.95, 6.19], [14.09, 2.3, 9.74], [4.31, 13.44, 2.21], [0.9, 0.23, 13.09], [8.76, 11.73, 2.66], [3.19, 6.81, 3.97], [10.68, 1.66, 11.99], [8.8, 11.97, 8.25], [3.1, 8.73, 12.52], [0.76, 8.55, 6.67], [12.57, 5.04, 0.88], [8.56, 2.13, 5.32], [6.67, 11.03, 11.85], [2.99, 2.76, 0.98], [3.88, 12.22, 9.53], [2.79, 11.14, 4.7], [6.86, 3.49, 8.33]], "Se": [[0.32, 7.7, 9.75], [3.65, 9.01, 1.23], [6.12, 12.25, 0.48], [6.89, 0.45, 4.1], [2.29, 0.1, 9.81], [3.93, 9.69, 6.68], [1.37, 8.87, 4.0], [7.53, 11.37, 6.04], [5.95, 13.31, 10.35], [5.41, 4.46, 4.77], [7.96, 0.26, 7.79], [2.16, 3.88, 8.88], [13.81, 13.04, 4.32], [6.13, 6.03, 8.42], [0.46, 11.38, 9.39], [0.85, 9.96, 12.87], [7.84, 9.25, 2.59], [11.76, 13.66, 12.61], [4.31, 13.59, 6.74], [13.1, 9.85, 10.04], [12.65, 9.18, 1.3], [8.93, 6.88, 11.29], [0.02, 2.57, 12.43], [5.35, 2.76, 10.36], [2.43, 8.5, 9.75], [0.35, 6.25, 14.08], [1.52, 4.92, 3.14], [10.34, 5.54, 14.14], [11.47, 1.07, 9.42], [14.1, 0.87, 1.06], [8.52, 0.57, 11.07], [10.61, 0.49, 5.32], [12.82, 2.89, 3.55], [14.1, 1.57, 6.86], [8.96, 4.1, 9.77], [9.61, 10.59, 11.37], [12.21, 6.54, 3.04], [6.36, 9.48, 9.72], [12.68, 4.52, 9.8], [7.31, 3.79, 12.96], [11.33, 12.17, 7.45], [6.85, 6.12, 1.59], [9.07, 1.25, 0.3], [13.15, 11.46, 0.76], [0.56, 11.3, 7.06], [3.41, 0.81, 13.61], [5.55, 8.56, 5.33], [2.13, 12.08, 1.67], [9.52, 8.88, 7.88], [3.87, 11.21, 12.13]]}}, "density": {"method": "The volume that VASP's r²SCAN+rVV10 gave after the learned potential's quench.", "known_error": "It was about 4% under the measured density in 32 chalcogenide glasses and films.", "g_per_cm3": 4.49}, "thermal_conductivity": {"method": "Calculated by the harmonic theory of Allen and Feldman, in r²SCAN+rVV10 without spin, by our plane-wave PAW DFT code. That relaxed the cell's atoms again at its volume, to 0.003 eV/Å, and found its force constants by perturbation theory, at 300 eV and Γ. They were interpolated to 4×4×4 wavevectors, with the long-ranged forces of the Born charges. A mode's diffusivity sums its couplings to the others by the heat flux, and we gave that sum's delta function a Gaussian's standard deviation of 0.41 meV, which is four spacings of the lower half of the modes. The modes have Bose–Einstein statistics, and the structure is frozen at every temperature. Anharmonicity, the long free paths of sound waves, any electrons' heat and a film's interfaces are left out.", "known_error": "It usually reads low, and it failed its check on changes. For about 35 chalcogenide glasses and films at room temperature, it gave a median of about 0.75 of the measured value, and 0.6 to 1.15 for eight in ten. Most bulk selenides read about 0.7, as did Ge₂Sb₂Te₅, the best-measured film, while one laboratory's films and two Te-rich glasses mostly read high. It followed the changes among bulk Ge–Ga–Se glasses, but among like tellurides it did worse than assuming none. Other temperatures are unchecked, and many such glasses soften or crystallise below 600 K.", "cautions": ["Some of these results are doubtful; see the notes after them."], "at_300_k_w_per_m_k": 0.166, "along_x_y_and_z_at_300_k_w_per_m_k": [0.214, 0.13, 0.155], "by_temperature_w_per_m_k": {"100 K": 0.149, "150 K": 0.159, "200 K": 0.163, "250 K": 0.165, "300 K": 0.166, "400 K": 0.168, "500 K": 0.168, "600 K": 0.168}, "notes_on_the_results": {"cautions": ["In this cell, some interpolated modes away from Γ are imaginary, and are left out."]}}, "dielectric_response": {"method": "Perturbation theory in r²SCAN+rVV10 by our DFT code, on one shifted k-point, with the ions' part from the harmonic modes at Γ. One soft mode can dominate that part in a cell.", "known_error": "These weren't checked against measurements, and defect levels in a quenched cell's gap can inflate them. In 99 chalcogenide cells the electronic constant was a median 6% above that of a method in VASP, and the static one 9%.", "electronic_dielectric_constant": 8.06, "static_dielectric_constant": 21.9, "mean_born_charges_e": {"Ge": 2.58, "S": -1.83, "Sb": 3.27, "Se": -1.45}}, "run_times": ["r²SCAN+rVV10 relaxation, perturbation theory with a field and Allen–Feldman sums in our DFT code (100 atoms): 1,008 s on 16 vCPUs (AMD EPYC)."]}